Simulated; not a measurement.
{"material": "amorphous SiO₂/largely crystalline HfO₂ with an oxide layer of 50% Dy and 50% Zr, at 10.9×10¹⁴ cations/cm²", "family": "thinner and thicker dipole layers between amorphous silica and largely crystalline hafnia", "design": {"dopant": "Dy", "codopant": "Zr", "share": 50, "cations": 12}, "added_cations_1e14_per_cm2": {"Dy": 5.44, "Zr": 5.44}, "method": "Learned potentials made this structure. NEP89 quenched the two films, and PET-MAD relaxed them, and then, with every mass set to 25 u, melted the middle of the stack at 5000 K, held it at 3200 K for 4.5 ps, cooled it to 1400 K in 9 ps and then to 100 K, and relaxed it. r²SCAN in our DFT code at 500 eV (PAW, Γ point, dipole correction) then relaxed it for up to 12 steps, towards 0.12 eV/Å. Atoms tagged 0 stayed where the potentials put them, and those tagged 2 moved as one body. The undoped stacks' and crystalline oxides' values were calculated beforehand in our DFT code, with the same PAW files. A threshold shift is the vacuum step of a blank, which is the same stack with a layer of HfO₂, less this stack's. The learned potential is poor for open 4f shells, so it melted Y in place of Dy, and only the DFT relaxation tells the two apart. There Dy is trivalent, with its 4f electrons held in the core, so their levels are left out of the gap. The blank's layer has as many cations as this one. What HSE06 adds to the blank is taken from a blank with eight. No cell was tested for whether bonds still join the silica to the hafnia.", "check_against_measurements": "At this dose the method failed its check. With La, Al and Y, mean shifts from the blank were 0.37 V off, where predicting no shift gives 0.29, though the three came out in the measured order. From the stack with no layer, which wasn't the check's zero, they were 0.20 V off. The measured values were interpolated or scaled from other doses, and the other elements and quantities are unchecked at this one. Measured with Dy alone, in other stacks: about −0.25 V from a 1 nm cap, of which an unknown share reached the interface (Van Elshocht et al., Journal of Vacuum Science and Technology B 27, 209, 2009). No measured shift was compared for Zr.", "limits": "There is no silicon channel, gate metal or fixed charge, and the layer was put at the interface by hand. The potentials have no explicit long-range electrostatics. PET-MAD's energies favour large dipoles more than r²SCAN's do, so it probably exaggerates differences between layers. The slab's free faces can set its gap. The melt's height is fixed by an assumed volume for each oxide, which the added thickness mostly repeats.", "note": "This is one small glass. Its step scatters from glass to glass by 0.6 to 1.2 V, depending on the layer, so only the mean of many is a prediction. A state's shares are as our DFT code divides it among the atoms, and another division would give other shares.", "caution": "Some of these results are doubtful; see the notes after them.", "zero_of_the_shifts": "The blank only adds HfO₂ to HfO₂, which should shift nothing, yet its vacuum step lies 0.41 ± 0.05 V from that of the stack with no layer, for an unknown cause. So the zero of these shifts is unsure by about that much, and those from the blank were mostly more negative than the measured ones. This layer's mean shift is negative from the blank and positive from the stack with no layer, so the calculation doesn't show which way it moves a threshold.", "threshold_shift_of_all_cells_V": {"mean": -0.297, "standard_error": 0.068, "cells": 128, "mean_from_the_stack_with_no_layer": 0.113}, "r2SCAN": {"vacuum_step_hafnia_less_silica_eV": -0.74, "slab_gap_eV": 3.588, "highest_filled_state_shares": {"Si": 0.0, "O": 0.94, "Hf": 0.06, "Dy": 0.0, "Zr": 0.0}, "lowest_empty_state_shares": {"Si": 0.0, "O": 0.43, "Hf": 0.57, "Dy": 0.0, "Zr": 0.0}, "threshold_shift_V": 0.098, "largest_force_left_eV_per_angstrom": 0.892, "dopants": {"Dy": {"effective_coordination_number": 5.89, "oxygen_bond_angstrom": 2.279, "share_of_its_oxygens_on_Si": 0.26, "share_of_its_oxygens_on_Hf": 0.55}, "Zr": {"effective_coordination_number": 5.06, "oxygen_bond_angstrom": 2.057, "share_of_its_oxygens_on_Si": 0.36, "share_of_its_oxygens_on_Hf": 0.36}}, "Si_O_Si_bridges": 42, "oxygens_on_one_Si": 12, "O_O_bonds": 0}, "structure_from_the_learned_potentials": {"cell_angstrom": [10.5, 10.5, 31.0], "elements": "Si Si O O Si O Si O Si Si O O O O O O Si O O Si O O Si O O O O O Si O O O O Si O O Si Si O O Si O Si Si O O Si Si O O O O O O Si O O O O O O O Si O O Si O Si Si O O Si O O O O O O Hf O Hf O O O Hf O O O O O O O Hf O O Hf O O O Hf O Hf Hf Hf Hf O Hf O Hf Hf O Hf O O O O O Hf O O Hf Hf O O Hf Hf O O O O O O O O O Hf Hf O O O Hf O Hf Hf O Dy O O O O O O O O O O O O Zr Dy Dy O O O O O Zr O Zr Dy Dy Zr O Dy O Zr Zr", "tags": "010100001110000111011110010011111110011000011100010101100011100111101110222111122111211111221222111121221221211221212112212121111211122211211112111111111111111111111111111111111", "positions_angstrom": [[4.026, 0.804, 6.369], [7.841, 3.679, 12.166], [7.85, 9.579, 5.523], [8.178, 6.404, 9.916], [6.425, 9.243, 6.281], [7.815, 1.216, 8.737], [9.622, 6.257, 6.198], [5.628, 2.714, 9.016], [4.865, 7.682, 11.282], [5.913, 1.473, 12.444], [3.535, 4.311, 10.371], [0.784, 2.546, 5.678], [5.471, 4.987, 5.729], [0.204, 5.222, 5.498], [9.85, 6.064, 7.817], [5.958, 7.657, 10.051], [6.931, 2.065, 9.792], [1.938, 10.116, 9.971], [6.724, 6.075, 7.79], [6.658, 6.368, 9.365], [10.474, 3.981, 9.716], [6.643, 2.86, 12.913], [0.858, 2.733, 10.312], [9.876, 7.841, 5.851], [8.093, 5.905, 5.689], [4.548, 9.141, 11.839], [2.8, 4.302, 5.617], [1.184, 4.244, 7.691], [8.47, 6.421, 11.502], [6.352, 1.077, 10.952], [1.508, 6.048, 9.653], [2.083, 2.112, 9.386], [6.298, 0.268, 13.53], [4.763, 4.088, 9.293], [5.858, 5.082, 9.918], [3.598, 0.368, 7.902], [8.024, 10.09, 8.646], [2.712, 5.715, 10.723], [7.548, 5.261, 12.17], [4.524, 2.376, 6.213], [1.084, 0.961, 5.981], [5.212, 10.276, 5.897], [9.383, 9.387, 6.093], [8.86, 9.288, 11.575], [1.37, 3.249, 11.773], [1.544, 0.442, 12.623], [1.238, 4.073, 6.079], [2.177, 0.593, 8.691], [4.113, 4.438, 7.87], [6.921, 5.991, 21.319], [6.049, 7.687, 5.882], [5.25, 6.74, 12.56], [2.629, 0.649, 5.501], [8.207, 9.562, 10.14], [7.832, 10.416, 14.089], [6.734, 9.429, 7.883], [9.28, 9.691, 7.698], [1.032, 0.646, 7.569], [7.865, 3.118, 10.634], [0.032, 1.324, 10.651], [3.569, 7.039, 10.554], [10.432, 10.447, 5.4], [4.257, 4.004, 6.312], [8.648, 10.472, 12.674], [6.51, 4.522, 19.269], [0.891, 0.025, 11.16], [10.469, 9.223, 11.393], [0.467, 5.274, 8.711], [1.598, 0.216, 14.245], [8.24, 7.901, 12.13], [2.04, 9.168, 14.435], [6.55, 6.152, 6.196], [5.36, 9.735, 24.788], [7.825, 8.316, 23.446], [2.81, 9.859, 24.902], [10.386, 8.346, 16.265], [3.89, 10.186, 20.89], [0.158, 1.006, 22.938], [8.506, 7.328, 15.882], [10.333, 9.887, 24.944], [9.661, 1.312, 24.592], [2.432, 6.596, 17.145], [0.025, 8.178, 22.82], [9.3, 2.994, 16.7], [9.428, 4.65, 24.459], [9.118, 2.789, 19.545], [0.314, 0.694, 15.103], [5.252, 6.101, 16.74], [3.71, 4.711, 18.942], [0.104, 4.873, 22.871], [2.921, 6.516, 24.829], [7.85, 4.464, 23.275], [2.396, 10.149, 19.439], [0.425, 2.975, 24.738], [8.294, 6.342, 24.919], [6.581, 9.92, 23.218], [6.068, 8.359, 19.288], [3.415, 8.336, 19.066], [5.216, 4.962, 22.822], [2.417, 2.98, 19.379], [5.389, 1.26, 22.983], [4.771, 8.394, 20.768], [4.064, 8.198, 24.34], [1.754, 2.971, 23.212], [7.646, 9.82, 19.526], [2.577, 8.226, 22.926], [1.466, 9.922, 23.295], [6.418, 2.984, 21.34], [4.116, 1.012, 24.592], [10.222, 1.564, 20.879], [1.255, 6.874, 20.793], [9.487, 7.991, 24.496], [0.234, 6.402, 24.8], [5.322, 8.145, 22.698], [2.655, 4.764, 22.985], [5.32, 0.036, 16.52], [5.642, 1.702, 25.6], [9.825, 4.318, 18.34], [1.247, 10.005, 21.18], [8.512, 2.922, 25.3], [6.79, 6.29, 23.402], [8.126, 4.027, 21.093], [7.9, 0.832, 23.871], [1.193, 4.64, 18.882], [4.184, 4.899, 24.494], [5.151, 4.689, 20.729], [1.038, 3.432, 14.4], [0.75, 8.932, 18.911], [8.684, 8.061, 19.805], [3.341, 2.976, 24.663], [7.228, 7.933, 17.164], [9.143, 5.327, 19.89], [0.509, 6.232, 14.557], [5.413, 6.728, 24.776], [2.594, 1.108, 23.071], [1.548, 6.426, 23.231], [5.224, 1.386, 20.77], [6.414, 10.035, 21.235], [5.873, 4.255, 25.28], [3.688, 1.287, 18.954], [2.478, 6.408, 19.257], [8.51, 0.042, 17.847], [10.421, 8.439, 20.666], [6.702, 2.769, 24.361], [6.432, 1.034, 19.176], [7.47, 6.467, 18.937], [2.911, 1.086, 14.743], [2.651, 2.988, 17.176], [4.052, 6.478, 20.664], [1.008, 1.284, 19.035], [5.272, 2.785, 16.736], [3.939, 3.002, 20.803], [4.533, 7.998, 15.023], [4.107, 4.61, 14.723], [9.014, 5.844, 17.272], [9.196, 3.51, 13.103], [7.358, 6.176, 14.768], [1.369, 2.786, 21.147], [5.424, 6.244, 14.481], [5.038, 8.34, 17.195], [4.285, 9.766, 13.792], [2.321, 5.523, 12.306], [8.142, 1.228, 15.002], [9.995, 6.035, 11.739], [9.182, 10.328, 20.715], [7.997, 9.036, 14.811], [9.811, 2.517, 14.893], [4.345, 1.593, 12.63], [0.501, 4.939, 12.984], [0.084, 10.32, 17.336], [7.111, 1.595, 17.15], [1.512, 7.507, 15.629], [9.119, 2.655, 22.1], [3.035, 3.145, 13.314], [2.425, 10.177, 17.226], [4.175, 4.432, 16.86], [3.685, 1.218, 16.843]]}, "structure_after_r2SCAN": {"cell_angstrom": [10.5, 10.5, 31.0], "elements": "Si Si O O Si O Si O Si Si O O O O O O Si O O Si O O Si O O O O O Si O O O O Si O O Si Si O O Si O Si Si O O Si Si O O O O O O Si O O O O O O O Si O O Si O Si Si O O Si O O O O O O Hf O Hf O O O Hf O O O O O O O Hf O O Hf O O O Hf O Hf Hf Hf Hf O Hf O Hf Hf O Hf O O O O O Hf O O Hf Hf O O Hf Hf O O O O O O O O O Hf Hf O O O Hf O Hf Hf O Dy O O O O O O O O O O O O Zr Dy Dy O O O O O Zr O Zr Dy Dy Zr O Dy O Zr Zr", "tags": "010100001110000111011110010011111110011000011100010101100011100111101110222111122111211111221222111121221221211221212112212121111211122211211112111111111111111111111111111111111", "positions_angstrom": [[4.026, 0.804, 6.369], [7.721, 3.658, 12.124], [7.85, 9.579, 5.523], [8.172, 6.357, 9.925], [6.425, 9.243, 6.281], [7.815, 1.216, 8.737], [9.622, 6.257, 6.198], [5.628, 2.714, 9.016], [4.856, 7.644, 11.276], [5.736, 1.451, 12.352], [3.508, 4.297, 10.338], [0.784, 2.546, 5.678], [5.471, 4.987, 5.729], [0.204, 5.222, 5.498], [9.85, 6.064, 7.817], [5.971, 7.635, 10.066], [6.906, 2.039, 9.785], [1.87, 10.088, 9.929], [6.724, 6.075, 7.79], [6.653, 6.348, 9.369], [10.459, 3.985, 9.7], [6.477, 2.858, 12.811], [0.835, 2.715, 10.267], [9.876, 7.841, 5.851], [8.093, 5.905, 5.689], [4.545, 9.07, 11.889], [2.8, 4.302, 5.617], [1.184, 4.244, 7.691], [8.418, 6.394, 11.522], [6.301, 1.03, 10.907], [1.491, 6.054, 9.654], [2.081, 2.106, 9.37], [6.082, 0.313, 13.497], [4.748, 4.07, 9.295], [5.842, 5.07, 9.912], [3.598, 0.368, 7.902], [8.024, 10.09, 8.646], [2.71, 5.698, 10.712], [7.465, 5.245, 12.174], [4.524, 2.376, 6.213], [1.084, 0.961, 5.981], [5.212, 10.276, 5.897], [9.383, 9.387, 6.093], [8.762, 9.28, 11.596], [1.352, 3.2, 11.723], [1.442, 0.501, 12.513], [1.238, 4.073, 6.079], [2.177, 0.593, 8.691], [4.113, 4.438, 7.87], [6.44, 5.557, 20.95], [6.049, 7.687, 5.882], [5.169, 6.648, 12.532], [2.629, 0.649, 5.501], [8.16, 9.548, 10.136], [7.584, 10.444, 14.084], [6.734, 9.429, 7.883], [9.28, 9.691, 7.698], [1.032, 0.646, 7.569], [7.827, 3.109, 10.601], [-0.038, 1.325, 10.543], [3.574, 7.016, 10.514], [10.432, 10.447, 5.4], [4.257, 4.004, 6.312], [8.488, 10.432, 12.71], [5.792, 4.158, 18.59], [0.798, 0.026, 11.084], [10.37, 9.248, 11.394], [0.467, 5.274, 8.711], [1.472, 0.131, 14.09], [8.169, 7.877, 12.132], [1.875, 9.077, 14.185], [6.55, 6.152, 6.196], [4.929, 9.443, 24.512], [7.395, 8.024, 23.169], [2.379, 9.567, 24.625], [10.162, 8.137, 15.938], [3.434, 9.937, 20.76], [-0.272, 0.712, 22.661], [8.172, 7.429, 15.892], [9.902, 9.594, 24.668], [9.231, 1.02, 24.315], [2.288, 6.674, 17.068], [-0.409, 7.905, 22.555], [9.103, 2.991, 16.536], [8.998, 4.358, 24.182], [8.645, 2.547, 19.179], [0.172, 0.57, 14.941], [5.171, 5.902, 16.698], [3.307, 4.478, 18.815], [-0.365, 4.583, 22.575], [2.49, 6.224, 24.552], [7.419, 4.172, 22.998], [1.971, 9.896, 19.252], [-0.006, 2.683, 24.461], [7.864, 6.05, 24.643], [6.15, 9.628, 22.942], [5.534, 7.958, 19.09], [2.945, 8.112, 19.012], [4.815, 4.605, 22.559], [2.061, 2.715, 19.135], [4.959, 0.968, 22.706], [4.311, 8.135, 20.595], [3.634, 7.906, 24.063], [1.324, 2.679, 22.936], [7.196, 9.395, 19.058], [2.147, 7.933, 22.649], [1.035, 9.63, 23.018], [6.047, 2.717, 20.872], [3.686, 0.72, 24.316], [9.828, 1.196, 20.581], [0.777, 6.599, 20.581], [9.056, 7.699, 24.22], [-0.196, 6.11, 24.524], [4.939, 7.81, 22.476], [2.224, 4.472, 22.708], [4.728, -0.654, 16.09], [5.212, 1.41, 25.323], [9.491, 4.254, 18.12], [0.749, 9.791, 20.922], [8.081, 2.63, 25.024], [6.36, 5.998, 23.125], [7.783, 3.714, 20.907], [7.47, 0.54, 23.594], [0.858, 4.426, 18.625], [3.753, 4.607, 24.217], [4.698, 4.39, 20.473], [0.916, 3.23, 14.31], [0.307, 8.671, 18.676], [8.169, 7.68, 19.707], [2.91, 2.684, 24.386], [6.925, 8.021, 17.262], [8.64, 5.043, 19.682], [0.604, 5.912, 14.506], [4.982, 6.436, 24.499], [2.164, 0.815, 22.794], [1.117, 6.134, 22.954], [4.821, 1.038, 20.489], [5.982, 9.686, 20.934], [5.442, 3.963, 25.003], [3.343, 0.972, 18.813], [2.088, 6.162, 19.088], [8.288, -0.113, 17.654], [9.932, 8.179, 20.397], [6.271, 2.477, 24.084], [6.028, 0.646, 18.877], [6.938, 6.169, 18.664], [2.804, 0.931, 14.65], [2.681, 2.76, 17.041], [3.603, 6.198, 20.532], [0.638, 1.049, 18.758], [5.238, 2.22, 16.553], [3.528, 2.692, 20.606], [3.836, 7.486, 14.902], [4.187, 4.261, 14.777], [8.645, 5.789, 17.156], [9.066, 3.442, 13.044], [7.116, 6.247, 14.749], [0.924, 2.511, 20.866], [5.186, 5.973, 14.412], [4.318, 7.917, 17.128], [4.175, 9.497, 13.913], [2.3, 5.495, 12.275], [7.979, 1.193, 15.022], [9.932, 6.014, 11.794], [8.708, 10.033, 20.332], [7.589, 9.044, 14.796], [9.666, 2.403, 14.759], [4.178, 1.592, 12.429], [0.48, 4.791, 12.88], [-0.181, 10.071, 17.011], [7.256, 1.756, 17.406], [1.456, 7.375, 15.389], [8.718, 2.295, 21.817], [2.958, 2.992, 13.392], [2.13, 9.902, 17.079], [4.414, 4.019, 17.027], [3.57, 0.901, 16.71]]}, "notes_on_the_results": {"known_limit": "Where our DFT code holds a lanthanide's 4f shell in the core, it uses pslibrary's PAW files with an added f projector. That projector was set by agreement with VASP, so a repeat in VASP isn't wholly independent. "}, "run_times": ["melt and quench of 2 cells with the learned potential PET-MAD, 64 runs (177 atoms): 2,281 to 5,021 s each on 4 vCPUs (AMD EPYC, Intel Xeon).", "r²SCAN relaxation in our DFT code, 128 runs (177 atoms): 111 to 1,542 s each on 16 vCPUs (AMD EPYC, Intel Xeon).", "HSE06 single point in our DFT code, 4 runs (177 atoms): 526 to 774 s each on 16 vCPUs (AMD EPYC)."]}